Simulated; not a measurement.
{"step": "CH3C(CH2)NH* → CH3C(CH2)N* + H*", "face": "NiSi₂(111)", "about": "Part of a network of reactions for the thermal atomic layer deposition of NiSi2 on itself. The slab was cut from the crystal at rev-vdW-DF2's lattice (a = 5.437 Å), and is 10.9 Å thick, with its lowest 50% of atoms held and Si outermost. In rev-vdW-DF2 it had the lowest surface energy of 18 endings of 9 low-index faces that aren't polar, each in its smallest cell, at chemical potentials midway between those of the film's equilibria with its two neighbouring solids. In rev-vdW-DF2's tests of this slab with Cl, CO and an adatom, a finer k-mesh than the energies' moved an energy of adsorption by up to 0.02 eV (2.5%), a wider cell (where the site was the same) by 0.009 eV (1.1%), and more held layers by 0.01 eV (1.2%), where the percentages are of those energies' mean size.", "method": "Plane-wave PAW DFT in our DFT code. rev-vdW-DF2 made the structures and vibrations, from starts that learned potentials proposed, and r²SCAN+rVV10, optB88-vdW and RPBE are single points on those structures. optB88-vdW is close kin to rev-vdW-DF2, so their agreement shows little, and RPBE has no dispersion, so it binds large fragments too weakly. A star marks what is adsorbed. Each fragment is alone in its cell on a clean face, where a film that grows is crowded and rough. Energies are electronic, with no zero-point energy unless they say so. The slab is Ni36Si72, with its lowest 54 atoms held, in a cell of 1.15 nm² by 27.5 Å, with a dipole correction. Its k-mesh is 2×2 shifted for structures and 3×3 shifted for energies, which are extrapolated from a Gaussian smearing of 0.2 eV. Each energy had a search for lower electronic states. rev-vdW-DF2's also tested for a magnet, and the other methods have spin only where it found one. Wavenumbers are with the slab held still, so by the reduced mass the stretch of a bond to one of its atoms is too low, by up to about half where that atom is much the lighter. Reactants and products are each at their lowest found, and apart, from runs that aren't among those timed here. Atoms count as bonded within 1.22 times the sum of their covalent radii plus 0.1 Å, and hollows of different stacking aren't told apart.", "search": "The learned potential PET-MAD began 18 scans and 40 guesses with the bonds half made, and refined the lowest, which it also tried at 24 other places. Another learned potential climbed from 32 copies of the lowest tops. DFT tried 2 of the lowest paths, and a lower one may exist. Moves between sites and conformers are taken to be faster than the step. One calculator jumped between all these structures, which is the likely cause of any warning on its trajectory's energy.", "known_errors": ["Against 15 barriers of small molecules on Ru, Rh, Ir and NiAl, derived from measurements (three are those of functionals that match molecular beams, one of them RPBE), the mean absolute error was 0.41 eV (46% of the mean size) in rev-vdW-DF2, 0.50 (55%) in r²SCAN+rVV10, 0.35 (39%) in optB88-vdW and 0.16 (18%) in RPBE. On average rev-vdW-DF2 put the 7 from the gas 0.56 eV (77%) too low, the 5 splittings on the surface 0.29 eV (31%) too low and the 3 recombinations 0.28 eV (22%) too high. In rev-vdW-DF2, 29 differences between them of over 0.2 eV (0.87 on average) were 58% off, and 86% had the right sign. So rev-vdW-DF2 missed our pass mark (0.2 eV and 25%, with differences under 50% off and 85% right in sign). RPBE met it. Trends between faces are barely tested. No measured case had a halogen, a precursor or a large ligand, or was on Mo or a silicide.", "A random 162 steps were searched again on PET-MAD alone, about three times as hard and from another seed. In rev-vdW-DF2 its top was over 0.1 eV lower (about 14% of a typical barrier) in 24, and that much higher in 11. Only 10 of the lower ones were converged saddles that lead to the products, and those were at most 0.5 eV lower.", "As a test of the program alone, VASP made r²SCAN+rVV10 single points on the same structures for 1099 steps of smaller fragments without spin. Its barriers differed from our DFT code's by a mean 0.004 eV (0.6% of their mean size), and by at most 0.03."], "outcome": "The top is a saddle that was converged on DFT's forces, with a negative curvature along its mode. DFT relaxations from its two sides gave the structures before and after it. Those could stop at 0.05 eV/Å, so either may be a shelf and no true minimum.", "top_above_the_reactants_eV": {"rev-vdW-DF2": 1.26, "r²SCAN+rVV10": 1.3, "optB88-vdW": 1.27, "RPBE": 1.45, "range": "0.19 eV, 14% of their mean size (0.04 eV without RPBE)"}, "reaction_energy_eV": {"rev-vdW-DF2": 0.18, "r²SCAN+rVV10": 0.07, "optB88-vdW": 0.14, "RPBE": 0.31, "range": "0.24 eV, 137% of their mean size (0.11 eV without RPBE)", "signs": "agree"}, "rates": {"about": "By transition-state theory, at kT/h over the highest in free energy of the top and the two sides, with no tunnelling, diffusion or count of equivalent paths. Where two fragments meet, a constant is per site, and is to be multiplied by both coverages. The adsorbate's atoms vibrate harmonically on a rigid slab, with imaginary modes and those under 50 cm⁻¹ raised to that, which understates the entropy of what is loosely bound.", "°C": [200, 300, 400], "forward": {"rev-vdW-DF2_zero_point_change_to_the_top_eV": -0.21, "rev-vdW-DF2_prefactor_over_the_top_at_300_°C_per_s": "3.5e+12", "log10_rate_constant_per_s": {"rev-vdW-DF2": [1.3, 3.3, 4.7], "r²SCAN+rVV10": [0.9, 3.0, 4.4], "optB88-vdW": [1.1, 3.2, 4.6], "RPBE": [-0.8, 1.6, 3.3], "range": [2.1, 1.7, 1.4], "range_without_RPBE": [0.4, 0.3, 0.3]}}, "backward": {"rev-vdW-DF2_zero_point_change_to_the_top_eV": -0.09, "rev-vdW-DF2_prefactor_over_the_top_at_300_°C_per_s": "6.3e+12", "log10_rate_constant_per_s": {"rev-vdW-DF2": [2.1, 4.0, 5.4], "r²SCAN+rVV10": [0.6, 2.8, 4.3], "optB88-vdW": [1.6, 3.6, 5.0], "RPBE": [1.5, 3.5, 4.9], "range": [1.5, 1.2, 1.1], "range_without_RPBE": [1.5, 1.2, 1.1]}}}, "in_rev-vdW-DF2": {"apart": {"CH3C(CH2)NH*": "C to 1 Si; N to 1 Si", "CH3C(CH2)N*": "C to 1 Si; N to 1 Ni and 1 Si", "H*": "H to 1 Si"}, "along_the_path": {"before": {"eV_against_the_top_on_the_structures_mesh": -0.99, "parting_N9–H10_Å": 1.03, "bonded": "C to 1 Si; N to 1 Si"}, "top": {"eV_against_the_top_on_the_structures_mesh": 0.0, "parting_N9–H10_Å": 1.5, "bonded": "C to 1 Si; N to 1 Si; H to 1 Si"}, "after": {"eV_against_the_top_on_the_structures_mesh": -1.23, "parting_N9–H10_Å": 3.0, "bonded": "C to 1 Si; N to 1 Ni and 1 Si; H to 1 Si"}}, "at_the_top": {"bonds_to_the_slab_Å": {"C1–Si(s)": [1.99], "N9–Si(s)": [1.8], "H10–Si(s)": [1.72]}, "own_bonds_Å": {"C1–C4": 1.47, "C4–C5": 1.5, "C4–N9": 1.32}, "bader_charge_e": -1.29, "bader_charges_e": {"C1": -0.54, "C4": 0.57, "C5": 0.01, "N9": -1.45}, "work_function_eV": {"clean": 4.74, "with_it": 4.11}, "largest_move_of_a_slab_atom_Å": 0.22, "wavenumbers_cm-1": "1389i 111 126 167 175 197 346 372 460 546 574 734 769 861 942 963 1026 1070 1124 1224 1337 1382 1397 1413 1442 2918 2925 2983 3023 3040", "structure_Å": "C1 0.00 0.00 1.91; H2 0.79 -0.34 2.59; H3 -0.88 -0.67 1.97; C4 -0.36 1.42 2.05; C5 0.50 2.32 2.88; H6 1.56 2.04 2.82; H7 0.38 3.38 2.60; H8 0.19 2.20 3.93; N9 -1.40 1.87 1.37; H10 -2.38 0.78 1.10; Si(s) 0.53 -0.22 0.00; Si(s) -1.42 3.11 0.06; Si(s) -3.34 -0.19 0.04"}}, "run_times": ["a search for a fragment's poses with the learned potential PET-MAD (118 atoms): 1,509 s on 16 vCPUs (Intel Xeon).", "a search for a step's saddles with the learned potential PET-MAD (118 atoms): 1,545 s on 16 vCPUs (AMD EPYC).", "rev-vdW-DF2 search for a saddle and its ends in our DFT code, with the learned potential PET-MAD choosing the steps (118 atoms): 578 s on 16 vCPUs (AMD EPYC).", "rev-vdW-DF2 relaxation of a slab in our DFT code (108 atoms): 33 s on 16 vCPUs (AMD EPYC).", "rev-vdW-DF2 single point on a slab in our DFT code, with a search for lower electronic states, 3 runs (108 to 118 atoms): 26 to 972 s each on 16 vCPUs (AMD EPYC, Intel Xeon).", "r²SCAN+rVV10 single point on a slab in our DFT code, with a search for lower electronic states, 2 runs (108 to 118 atoms): 128 to 258 s each on 16 vCPUs (AMD EPYC, Intel Xeon).", "optB88-vdW single point on a slab in our DFT code, with a search for lower electronic states, 2 runs (108 to 118 atoms): 47 to 72 s each on 16 vCPUs (AMD EPYC).", "RPBE single point on a slab in our DFT code, with a search for lower electronic states, 2 runs (108 to 118 atoms): 45 to 104 s each on 16 vCPUs (AMD EPYC, Intel Xeon).", "searches for saddles and their ends with a learned potential, and not DFT (118 atoms): 6 s on one shared H100.", "rev-vdW-DF2 force constants of an adsorbate by finite differences in our DFT code, 2 runs (118 atoms): 583 to 651 s each on 16 vCPUs (AMD EPYC)."]}